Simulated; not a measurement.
{"material": "Pnma PtSi(100) on Pm-3m NdCd(110)", "family": "joints between two conductors", "design": {"substrate": "NdCd", "film": "PtSi", "fit": 1}, "method": "One abrupt interface between two stoichiometric slabs in vacuum, at 0 K, with the film strained to the substrate. Indices are on the axes of each space group's standard setting. Each crystal was relaxed beforehand in r²SCAN+rVV10 in VASP. The learned potential PET-MAD ranked its faces and endings, and with D3 chose the arrangement, and but for magnetic metals and some other magnets set the film's thinning and inner displacements and each slab's far face, which DFT holds as they are. r²SCAN+rVV10 in our DFT code (PAW, 480 eV, dipole correction) relaxed up to 6 Å on each side of the interface, and the same atoms of each slab alone, for up to three pairs of endings. The values are those of the pair with the highest work of separation less the cost of its two cuts, which is the potential's less what the bare slabs gain in DFT.", "check_against_measurements": {"summary": "The works were compared with published values for 30 pairs. The 6 pairs of solid elements, whose values rest on estimated surface energies, were 0.27 J/m² off (root mean square), but the 24 of a metal on a carbide, nitride or boride, mostly measured as liquid drops and then raised by 28% (the median by which the solid metals' calculated surface energies exceed their liquids' measured surface tensions), were 1.3 J/m² too high on average, and their differences hardly beat predicting none (1.15 against 1.26 J/m²). The work functions of 41 faces, nearly all of elements, were 0.31 eV off, and 0.11 eV too low on average. Works between other compounds, and the distance, are unchecked. About a fifth of the library was added after this comparison: most of its magnets, ordered alloys and semimetals, every crystal of over 24 atoms, and those with Pr, Nd or a noble gas.", "properties": {"work of separation": {"bar": "missed, with an error in a change of 1.18 J/m², against a bar of 0.45 and 1.44 for predicting no change", "least_change_taken_as_resolved": "1.45 J/m²"}, "contact potential": {"bar": "missed, with an error in a change of 0.41 eV, against a bar of 0.30 and 0.82 for predicting no change", "least_change_taken_as_resolved": "0.45 eV"}}}, "warnings": ["The 4f electrons of Nd are held in the core, as for a trivalent atom, by pslibrary's PAW files with an added f projector that was set by agreement with VASP.", "Nothing tests how far the two crystals would react in time, or whether this interface could be grown. Other faces, endings or oxygen contents can give very different values."], "substrate": {"formula": "NdCd", "space_group": "Pm-3m", "lattice_lengths_A": [3.823, 3.823, 3.823], "face": "(110)", "cells_in_the_ending": 1, "outer_planes_before_relaxing": "NdCd, NdCd at 2.7 Å", "on_the_relaxed_bare_face": "each element's outermost atom lies at a depth of 0.0 Å for Cd and 0.0 Å for Nd", "bare_work_function_eV": 3.55}, "film": {"formula": "PtSi", "space_group": "Pnma", "lattice_lengths_A": [5.611, 3.606, 5.932], "face": "(100)", "cells_in_the_ending": 1, "outer_planes_before_relaxing": "Si, Pt₂ at 1.0 Å, Si at 2.0 Å, Si at 2.8 Å", "on_the_relaxed_bare_face": "each element's outermost atom lies at a depth of 0.0 Å for Si and 0.8 Å for Pt", "note": "The lattice lengths are the unstrained crystal's, and the bare levels the strained film's.", "bare_work_function_eV": 5.07}, "fit": "6 cells of PtSi(100) on 6 of NdCd(110), with [010] along [1-10], in 124.0 Å² and 180 atoms; the film is strained by −0.1% and −3.3% in the plane and +1.9% along its normal", "values": {"work_of_separation_J_per_m2": 2.82, "shortest_distance_across_A": 2.59, "contact_potential_eV": 1.52}, "standard_errors": {}, "definitions": {"work_of_separation_J_per_m2": "The energy to part the interface into two relaxed slabs, with the film still strained.", "shortest_distance_across_A": "The shortest distance between an atom of the substrate and one of the film.", "contact_potential_eV": "The film's work function less the substrate's, on the bare faces that join."}, "search": ["the learned potential PET-MAD, with D3's dispersion, relaxed 32 placings, and has a work of separation of 2.87 J/m² for this one", "NdCd ends, before relaxing and in one cell of its face, in NdCd, NdCd at 2.7 Å", "PtSi ends, before relaxing and in one cell of its face, in Si, Pt₂ at 1.0 Å, Si at 2.0 Å, Si at 2.8 Å", "the potential has no spin, and was given La in place of Nd"], "other_endings": [], "bonding": "shortest distance across 2.59 Å (Si–Cd, the film's atom first); contacts within 1.17 times their covalent radii and 0.7 Å of both atoms' shortest: Si–Cd 5.6 per nm² at 2.59–2.97 Å, Si–Nd 8.1 per nm² at 2.74–3.31 Å, Pt–Cd 5.6 per nm² at 2.86–3.21 Å, Pt–Nd 6.5 per nm² at 2.95–3.26 Å", "structure": {"cell_A": [[0.0, 10.812, 0.0], [-11.468, 0.0, 0.0], [0.0, 0.0, 40.32]], "symbols": "Nd Cd Nd Cd Nd Cd Nd Cd Nd Cd Nd Cd Nd Cd Nd Cd Nd Cd Nd Cd Nd Cd Nd Cd Nd Cd Nd Cd Nd Cd Nd Cd Nd Cd Nd Cd Nd Cd Nd Cd Nd Cd Nd Cd Nd Cd Nd Cd Nd Cd Nd Cd Nd Cd Nd Cd Nd Cd Nd Cd Si Pt Pt Si Si Pt Pt Si Si Pt Pt Si Si Pt Pt Si Si Pt Pt Si Si Pt Pt Si Si Pt Pt Si Si Pt Pt Si Si Pt Pt Si Si Pt Pt Si Si Pt Pt Si Si Pt Pt Si Si Pt Pt Si Si Pt Pt Si Si Pt Pt Si Si Pt Pt Si Si Pt Pt Si Si Pt Pt Si Si Pt Pt Si Si Pt Pt Si Si Pt Pt Si Si Pt Pt Si Si Pt Pt Si Si Pt Pt Si Si Pt Pt Si Si Pt Pt Si Si Pt Pt Si Si Pt Pt Si Si Pt Pt Si Si Pt Pt Si", "substrate_atoms": 60, "positions_from_the_learned_potential_A": [[-7.65, 10.81, 6.87], [-5.73, 2.7, 7.17], [-7.65, 2.7, 9.88], [-5.73, 0.0, 9.56], [-7.65, 0.0, 12.59], [-5.73, 2.7, 12.59], [-7.62, 2.71, 15.23], [-5.78, 0.03, 15.26], [-7.35, 0.67, 18.46], [-4.89, 2.74, 18.63], [-7.65, 5.4, 6.87], [-5.73, 8.11, 7.17], [-7.65, 8.11, 9.88], [-5.73, 5.41, 9.56], [-7.65, 5.41, 12.59], [-5.73, 8.11, 12.59], [-7.5, 8.15, 15.59], [-5.8, 5.43, 15.26], [-7.35, 4.81, 18.45], [-6.4, 8.15, 18.88], [-3.83, 10.81, 6.87], [-1.91, 2.7, 7.17], [-3.83, 2.7, 9.88], [-1.91, 0.0, 9.56], [-3.82, 0.0, 12.59], [-1.91, 2.7, 12.59], [-3.92, 2.73, 15.42], [-1.82, 0.05, 15.66], [-4.2, 10.38, 18.07], [-1.74, 2.74, 17.77], [-3.83, 5.4, 6.87], [-1.91, 8.11, 7.17], [-3.83, 8.11, 9.88], [-1.91, 5.41, 9.56], [-3.82, 5.41, 12.59], [-1.91, 8.11, 12.59], [-3.75, 8.13, 15.22], [-1.82, 5.41, 15.67], [-4.21, 5.91, 18.07], [-1.77, 8.14, 17.97], [-0.0, 10.81, 6.87], [-9.56, 2.7, 7.17], [-0.01, 2.7, 9.88], [-9.55, 0.0, 9.56], [0.0, 0.0, 12.59], [-9.56, 2.7, 12.59], [-0.03, 2.73, 15.16], [-9.55, 0.06, 15.66], [-11.41, 0.02, 18.68], [-9.79, 2.74, 17.7], [-0.0, 5.4, 6.87], [-9.56, 8.11, 7.17], [-0.01, 8.11, 9.88], [-9.55, 5.41, 9.56], [0.0, 5.41, 12.59], [-9.56, 8.11, 12.59], [-11.33, 8.13, 15.37], [-9.53, 5.4, 15.65], [-11.41, 5.44, 18.68], [-9.49, 8.14, 18.15], [-7.53, 8.14, 33.45], [-6.26, 9.94, 32.62], [-3.99, 8.14, 32.51], [-2.75, 9.94, 31.66], [-5.66, 8.15, 30.77], [-6.97, 9.95, 29.75], [-3.42, 8.14, 29.65], [-4.72, 9.94, 28.77], [-7.54, 8.14, 27.86], [-6.25, 9.94, 26.91], [-4.06, 8.14, 26.83], [-2.77, 9.93, 25.87], [-5.61, 8.14, 24.98], [-6.9, 9.95, 24.04], [-3.38, 8.14, 23.95], [-4.66, 9.94, 22.93], [-7.6, 8.14, 22.17], [-6.33, 9.91, 21.15], [-4.02, 8.15, 20.98], [-2.56, 9.89, 20.27], [-1.79, 8.14, 33.45], [-0.53, 9.94, 32.62], [-9.72, 8.14, 32.51], [-8.49, 9.94, 31.66], [-11.4, 8.15, 30.77], [-1.23, 9.95, 29.75], [-9.16, 8.14, 29.65], [-10.45, 9.94, 28.77], [-1.81, 8.14, 27.86], [-0.51, 9.94, 26.91], [-9.8, 8.14, 26.83], [-8.5, 9.93, 25.87], [-11.36, 8.14, 25.04], [-1.17, 9.94, 24.17], [-9.08, 8.14, 24.07], [-10.36, 9.97, 23.15], [-1.82, 8.14, 22.14], [-0.53, 10.0, 21.45], [-9.93, 8.15, 21.28], [-8.65, 9.8, 20.31], [-7.53, 0.93, 33.45], [-6.26, 2.73, 32.62], [-3.99, 0.93, 32.51], [-2.75, 2.73, 31.66], [-5.66, 0.94, 30.77], [-6.97, 2.74, 29.75], [-3.42, 0.94, 29.65], [-4.72, 2.74, 28.77], [-7.54, 0.94, 27.86], [-6.25, 2.73, 26.91], [-4.06, 0.93, 26.83], [-2.77, 2.72, 25.87], [-5.59, 0.94, 24.97], [-6.88, 2.74, 24.02], [-3.37, 0.95, 23.92], [-4.68, 2.73, 22.89], [-7.53, 0.93, 22.09], [-6.33, 2.74, 21.12], [-4.06, 0.89, 20.99], [-2.74, 2.74, 20.2], [-1.79, 0.93, 33.45], [-0.53, 2.73, 32.62], [-9.72, 0.93, 32.51], [-8.49, 2.73, 31.66], [-11.4, 0.94, 30.77], [-1.23, 2.74, 29.75], [-9.16, 0.94, 29.65], [-10.45, 2.74, 28.77], [-1.81, 0.94, 27.86], [-0.51, 2.73, 26.91], [-9.8, 0.93, 26.83], [-8.5, 2.72, 25.87], [-11.35, 0.97, 25.0], [-1.18, 2.73, 24.03], [-9.07, 0.98, 24.01], [-10.42, 2.74, 22.96], [-1.85, 1.01, 22.06], [-0.52, 2.74, 21.09], [-9.78, 0.91, 21.18], [-8.68, 2.74, 20.23], [-7.53, 4.54, 33.45], [-6.26, 6.34, 32.62], [-3.99, 4.54, 32.51], [-2.75, 6.34, 31.66], [-5.66, 4.54, 30.77], [-6.97, 6.34, 29.75], [-3.42, 4.54, 29.65], [-4.72, 6.34, 28.77], [-7.54, 4.54, 27.86], [-6.25, 6.34, 26.91], [-4.06, 4.54, 26.83], [-2.77, 6.33, 25.87], [-5.59, 4.53, 24.97], [-6.9, 6.33, 24.04], [-3.37, 4.51, 23.92], [-4.66, 6.34, 22.93], [-7.53, 4.55, 22.09], [-6.33, 6.38, 21.15], [-4.06, 4.6, 20.99], [-2.56, 6.41, 20.27], [-1.79, 4.54, 33.45], [-0.53, 6.34, 32.62], [-9.72, 4.54, 32.51], [-8.49, 6.34, 31.66], [-11.4, 4.54, 30.77], [-1.23, 6.34, 29.75], [-9.16, 4.54, 29.65], [-10.45, 6.34, 28.77], [-1.81, 4.54, 27.86], [-0.51, 6.34, 26.91], [-9.8, 4.54, 26.83], [-8.5, 6.33, 25.87], [-11.35, 4.5, 25.0], [-1.17, 6.34, 24.17], [-9.07, 4.49, 24.01], [-10.36, 6.32, 23.15], [-1.85, 4.47, 22.06], [-0.53, 6.29, 21.45], [-9.78, 4.57, 21.18], [-8.66, 6.49, 20.31]], "relaxed_positions_A": [[-7.65, 10.81, 6.87], [-5.73, 2.7, 7.17], [-7.65, 2.7, 9.88], [-5.73, 0.0, 9.56], [-7.65, 0.0, 12.59], [-5.73, 2.7, 12.59], [-7.55, 2.72, 15.26], [-5.78, 0.02, 15.19], [-7.4, 0.64, 18.31], [-4.97, 2.73, 18.44], [-7.65, 5.4, 6.87], [-5.73, 8.11, 7.17], [-7.65, 8.11, 9.88], [-5.73, 5.41, 9.56], [-7.65, 5.41, 12.59], [-5.73, 8.11, 12.59], [-7.49, 8.12, 15.48], [-5.77, 5.42, 15.19], [-7.41, 4.83, 18.3], [-6.35, 8.14, 18.68], [-3.83, 10.81, 6.87], [-1.91, 2.7, 7.17], [-3.83, 2.7, 9.88], [-1.91, 0.0, 9.56], [-3.82, 0.0, 12.59], [-1.91, 2.7, 12.59], [-3.86, 2.72, 15.38], [-1.85, 0.05, 15.55], [-4.18, 10.42, 17.98], [-1.63, 2.73, 17.75], [-3.83, 5.4, 6.87], [-1.91, 8.11, 7.17], [-3.83, 8.11, 9.88], [-1.91, 5.41, 9.56], [-3.82, 5.41, 12.59], [-1.91, 8.11, 12.59], [-3.76, 8.12, 15.16], [-1.85, 5.39, 15.55], [-4.18, 5.84, 17.99], [-1.77, 8.14, 17.81], [-0.0, 10.81, 6.87], [-9.56, 2.7, 7.17], [-0.01, 2.7, 9.88], [-9.55, 0.0, 9.56], [0.0, 0.0, 12.59], [-9.56, 2.7, 12.59], [-0.0, 2.71, 15.12], [-9.52, 0.07, 15.52], [-11.38, -0.05, 18.49], [-9.81, 2.73, 17.61], [-0.0, 5.4, 6.87], [-9.56, 8.11, 7.17], [-0.01, 8.11, 9.88], [-9.55, 5.41, 9.56], [0.0, 5.41, 12.59], [-9.56, 8.11, 12.59], [-11.39, 8.12, 15.28], [-9.53, 5.37, 15.52], [-11.39, 5.51, 18.49], [-9.49, 8.14, 17.98], [-7.52, 8.15, 33.29], [-6.26, 9.95, 32.47], [-3.98, 8.15, 32.35], [-2.75, 9.95, 31.5], [-5.66, 8.15, 30.61], [-6.97, 9.96, 29.59], [-3.42, 8.15, 29.49], [-4.72, 9.95, 28.61], [-7.54, 8.15, 27.7], [-6.25, 9.95, 26.75], [-4.06, 8.15, 26.67], [-2.76, 9.94, 25.72], [-5.6, 8.14, 24.82], [-6.88, 9.94, 23.9], [-3.38, 8.14, 23.78], [-4.66, 9.94, 22.75], [-7.59, 8.14, 22.01], [-6.35, 9.91, 20.97], [-4.0, 8.15, 20.79], [-2.51, 9.89, 20.09], [-1.79, 8.15, 33.29], [-0.52, 9.95, 32.47], [-9.72, 8.15, 32.35], [-8.49, 9.95, 31.5], [-11.39, 8.15, 30.61], [-1.23, 9.96, 29.59], [-9.15, 8.15, 29.49], [-10.45, 9.95, 28.61], [-1.81, 8.15, 27.7], [-0.51, 9.95, 26.75], [-9.8, 8.15, 26.67], [-8.5, 9.94, 25.72], [-11.35, 8.14, 24.88], [-1.15, 9.94, 24.01], [-9.06, 8.14, 23.93], [-10.34, 9.96, 22.98], [-1.8, 8.14, 21.97], [-0.51, 10.03, 21.29], [-9.9, 8.14, 21.11], [-8.67, 9.81, 20.12], [-7.52, 0.94, 33.29], [-6.26, 2.74, 32.47], [-3.98, 0.94, 32.35], [-2.75, 2.74, 31.5], [-5.66, 0.95, 30.61], [-6.97, 2.75, 29.59], [-3.42, 0.94, 29.49], [-4.72, 2.74, 28.61], [-7.54, 0.94, 27.7], [-6.25, 2.74, 26.75], [-4.06, 0.94, 26.67], [-2.76, 2.73, 25.72], [-5.61, 0.93, 24.82], [-6.88, 2.73, 23.88], [-3.38, 0.94, 23.81], [-4.67, 2.73, 22.76], [-7.53, 0.93, 21.94], [-6.32, 2.74, 20.96], [-4.06, 0.84, 20.86], [-2.83, 2.74, 20.05], [-1.79, 0.94, 33.29], [-0.52, 2.74, 32.47], [-9.72, 0.94, 32.35], [-8.49, 2.74, 31.5], [-11.39, 0.95, 30.61], [-1.23, 2.75, 29.59], [-9.15, 0.94, 29.49], [-10.45, 2.74, 28.61], [-1.81, 0.94, 27.7], [-0.51, 2.74, 26.75], [-9.8, 0.94, 26.67], [-8.5, 2.73, 25.72], [-11.34, 0.96, 24.84], [-1.17, 2.73, 23.89], [-9.07, 0.97, 23.85], [-10.41, 2.73, 22.76], [-1.88, 1.01, 21.93], [-0.59, 2.74, 20.93], [-9.78, 0.95, 20.97], [-8.59, 2.74, 20.02], [-7.52, 4.54, 33.29], [-6.26, 6.35, 32.47], [-3.98, 4.55, 32.35], [-2.75, 6.35, 31.5], [-5.66, 4.55, 30.61], [-6.97, 6.35, 29.59], [-3.42, 4.55, 29.49], [-4.72, 6.35, 28.61], [-7.54, 4.55, 27.7], [-6.25, 6.35, 26.75], [-4.06, 4.54, 26.67], [-2.76, 6.34, 25.72], [-5.61, 4.53, 24.82], [-6.88, 6.33, 23.9], [-3.38, 4.51, 23.81], [-4.66, 6.34, 22.75], [-7.53, 4.54, 21.94], [-6.35, 6.37, 20.97], [-4.07, 4.64, 20.86], [-2.51, 6.4, 20.09], [-1.79, 4.54, 33.29], [-0.52, 6.35, 32.47], [-9.72, 4.55, 32.35], [-8.49, 6.35, 31.5], [-11.39, 4.55, 30.61], [-1.23, 6.35, 29.59], [-9.15, 4.55, 29.49], [-10.45, 6.35, 28.61], [-1.81, 4.55, 27.7], [-0.51, 6.35, 26.75], [-9.8, 4.54, 26.67], [-8.5, 6.34, 25.72], [-11.34, 4.5, 24.84], [-1.15, 6.33, 24.01], [-9.07, 4.49, 23.85], [-10.34, 6.32, 22.98], [-1.88, 4.47, 21.93], [-0.51, 6.26, 21.29], [-9.78, 4.52, 20.97], [-8.67, 6.47, 20.12]], "largest_force_eV_per_A": 0.024}, "run_times": ["structure search with the learned potential PET-MAD and D3 (180 atoms): 302 s on 16 vCPUs (AMD EPYC).", "r²SCAN+rVV10 relaxation of a slab in our DFT code, 3 runs (60 to 180 atoms): 68 to 967 s each on 16 vCPUs (AMD EPYC, Intel Xeon).", "r²SCAN+rVV10 single point of a slab in our DFT code (180 atoms): 311 s on 60 vCPUs (Intel Xeon).", "r²SCAN+rVV10 single point of a slab in our DFT code, 2 runs (60 to 120 atoms): 38 to 190 s each on 16 vCPUs (AMD EPYC)."]}